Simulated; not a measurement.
{"formula": "K2NiS2", "space_group": "Immm", "property": "relaxed structure and formation energy", "method": {"name": "r²SCAN", "program": "dft", "known_error": "On compounds other than oxides and halides in our tests, it missed measured formation enthalpies by 0.06 eV per atom and volumes by 1.6% on average. Its competing phases and elements may have used any of our builds. Put on one zero, their energies agreed within 0.13 meV per atom in nine of ten, but about one magnetic run in fifty ended in another state."}, "notes": ["A learned potential took the relaxation's first steps, and DFT finished it. No distortion of lower symmetry was looked for, except any that an order of spins or orbitals brings, so the crystal may be unstable against one.", "The hull is built from a list of measured and predicted phases of these elements, in the same method. Most of those were relaxed by a learned potential and then loosely by DFT, which in a few left the potential's cell as it was.", "In our tests the cohesive energies of 22 transition metals missed by 0.4 eV per atom on average, and a compound carries its elements' errors in proportion.", "The formation energy is relative to bcc K, ferromagnetic fcc Ni and orthorhombic S₈."], "values": {"formation_energy_eV_per_atom": -1.029, "energy_above_hull_meV_per_atom": 0, "cohesive_energy_eV_per_atom": 3.48, "band_gap_eV": 0.95, "gap_is_direct": false, "least_direct_gap_eV": 1.33, "density_g_per_cm3": 2.95, "volume_Å3_per_atom": 22.64, "magnetic_order": "none", "dimensions_of_bonding": 3, "is_polar": false, "nearest_neighbours_Å": {"Ni–S": 2.24, "K–S": 3.23}, "neighbours": {"K": "6 S (4 at 3.23 and 2 at 3.25 Å)", "Ni": "4 S at 2.24 Å [NiS₄ square, angles 81 to 99°]", "S": "2 Ni at 2.24 Å (99° apart) and 6 K (4 at 3.23 and 2 at 3.25 Å)"}, "shortest_distances_of_other_pairs_Å": {"K–Ni": 3.37, "K–K": 3.41, "Ni–Ni": 3.41}, "lowest_mixture_of_other_formulas": [{"formula": "K2Ni3S4", "space_group": "Fddd", "share_of_atoms": 0.6, "formation_energy_eV_per_atom": -0.868, "structure_is_from": "the Materials Project"}, {"formula": "K2S", "space_group": "Fm-3m", "share_of_atoms": 0.4, "formation_energy_eV_per_atom": -1.264, "structure_is_from": "the Materials Project"}], "energy_above_that_mixture_meV_per_atom": -2}, "structure": {"cell": {"a": 3.411, "b": 7.076, "c": 9.379}, "sites": [["K", "4i", 0, 0, 0.3098], ["Ni", "2b", 0, 0.5, 0.5], ["S", "4g", 0, 0.2054, 0]], "relaxed_in": "r²SCAN", "before_relaxation": {"source": "a calculated one from the Alexandria database", "space_group": "Immm", "cell": {"a": 3.454, "b": 7.081, "c": 9.512}, "sites": [["K", "4i", 0, 0, 0.3091], ["Ni", "2b", 0, 0.5, 0.5], ["S", "4g", 0, 0.2038, 0]]}}, "notes_on_the_results": {"notes": ["Through its 4 S, Ni shares edges with 2 Ni. That count leaves out K.", "Learned potentials relaxed some other structures of this formula and put them higher, and DFT didn't calculate them. The nearest is in space group Ibam, and is estimated to lie about 60 meV per atom higher.", "The relaxed crystal is itself among the listed phases, one built by analogy with a form of K₂PdS₂.", "No moments survive from a start with parallel spins.", "The band gap is indirect, from the zone-boundary point k = (0, 0, 1) to a point near k = (0.26, 0.51, 0). The least direct gap lies at a point near k = (0.23, 0.5, 0). Here k is in the reciprocal axes of the conventional cell.", "At its size, the gap in r²SCAN is typically 20 to 40% too narrow, by our tests, and can be under half the real one."]}, "run_times": {"relaxation_and_ground_state": ["The learned potential PET-OMat, first guess at the structure, which DFT may not use (5 atoms): 9 s on 4 vCPUs (AMD EPYC).", "r²SCAN single point, 2 runs (5 atoms): 12 s (80 k-points, spin-polarised) and 15 s (384 k-points) on 4 vCPUs (Intel Xeon).", "r²SCAN relaxation (5 atoms, 80 k-points, 5 steps): 10 s on 4 vCPUs (Intel Xeon).", "r²SCAN single point with band energies, 2 runs (5 atoms, 288 k-points): 8 s (bands at 15 k-points) and 14 s (bands at 192 k-points) on 4 vCPUs (Intel Xeon).", "Together these used 4.5 vCPU-minutes."]}}